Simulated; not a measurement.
{"fragment": "MoF2", "formula": "MoF2", "face": "Mo(110)", "about": "Part of a network of reactions for the thermal atomic layer deposition of Mo on itself. The slab was cut from the crystal at rev-vdW-DF2's lattice (a = 3.149 Å), and is 6.7 Å thick, with its lowest 50% of atoms held. In rev-vdW-DF2's tests of this slab with Cl, CO and an adatom, a finer k-mesh than the energies' moved an energy of adsorption by up to 0.03 eV (1.5%), a wider cell (where the site was the same) by 0.02 eV (0.8%), and more held layers by 0.02 eV (0.9%), where the percentages are of those energies' mean size. ", "method": "Plane-wave PAW DFT. rev-vdW-DF2 made the structures and vibrations, from starts that learned potentials proposed, and r²SCAN+rVV10, optB88-vdW and RPBE are single points on those structures. optB88-vdW is close kin to rev-vdW-DF2, so their agreement shows little, and RPBE has no dispersion, so it binds large fragments too weakly. A star marks what is adsorbed. Each fragment is alone in its cell on a clean face, where a film that grows is crowded and rough. Energies are electronic, with no zero-point energy unless they say so. The slab is Mo64, with its lowest 32 atoms held, in a cell of 1.12 nm² by 22.5 Å, with a dipole correction. Its k-mesh is 2×2 shifted for structures and 3×3 for energies, which are extrapolated from a Gaussian smearing of 0.2 eV. Each energy had a search for lower electronic states. rev-vdW-DF2's also tested for a magnet, and the other methods have spin only where it found one. Free molecules and solids were relaxed in rev-vdW-DF2 too, in cells and meshes of their own, and each method has one cutoff for them and the slab. Atoms count as bonded within 1.22 times the sum of their covalent radii plus 0.1 Å, and hollows of different stacking aren't told apart. Wavenumbers are with the slab held still, so by the reduced mass the stretch of a bond to one of its atoms is too low, by up to about half where that atom is much the lighter.", "search": "The learned potential PET-MAD relaxed 48 starts, which were made by docking it at random sites. It then tried 32 changes to the lowest. Another learned potential relaxed 48 more starts. DFT relaxed 3 of the proposed structures.", "known_errors": ["Against 9 binding energies of H, O and small molecules on Ru, Rh and Ir, derived from measurements, the mean absolute error was 0.33 eV (29% of the mean size) in rev-vdW-DF2, 0.49 (43%) in r²SCAN+rVV10, 0.33 (29%) in optB88-vdW and 0.29 (25%) in RPBE. In rev-vdW-DF2, all of them were too strong. RPBE's error is mostly that of NH₃ and two alkanes, which it binds too weakly or not at all. In rev-vdW-DF2, 7 differences between them of over 0.2 eV (0.61 on average) were 25% off, and 100% had the right sign. So rev-vdW-DF2 missed our pass mark (0.2 eV and 25%, with differences under 50% off and 85% right in sign). Trends between faces are barely tested. No measured case had a halogen, a precursor or a large ligand, or was on Mo or a compound.", "In all 26 whole reactions that were checked against tabulated enthalpies (of metal halides, carbonyls and RuO₄), all four methods put the way from the gaseous precursor to the film too far uphill, by a mean 1.6 to 1.9 eV a molecule (47% to 57% of the mean size). Their spread doesn't show this error, and how it's shared among the steps is unknown.", "A random 75 early fragments were searched again, about three times as hard and from another seed. In rev-vdW-DF2 that found a state over 0.1 eV lower (3% of a mean formation energy) in 6 of them, by at most 0.8 eV. The larger ones among them had had about 50 to 65 starts on PET-MAD, where later ones have 112."], "first_starts_that_became_something_else_on_PET-MAD": {"MoF* + F*": 14}, "formation_energy_eV": {"reaction": "Mo(solid) + 2 HF(g) → MoF2* + H2(g)", "rev-vdW-DF2": -1.92, "r²SCAN+rVV10": -2.14, "optB88-vdW": -2.18, "RPBE": -1.42, "range": "0.76 eV, 40% of their mean size (0.26 eV without RPBE)", "signs": "agree"}, "in_rev-vdW-DF2": {"bonded": "Mo to 4 Mo; F to 1 Mo (×2)", "bonds_to_the_slab_Å": {"Mo1–Mo(s)": [2.46, 2.47, 2.91, 2.91], "F2–Mo(s)": [2.21], "F3–Mo(s)": [2.21]}, "own_bonds_Å": {"Mo1–F2": 2.0, "Mo1–F3": 2.0}, "bader_charge_e": -0.73, "bader_charges_e": {"Mo1": 0.67, "F2": -0.7, "F3": -0.7}, "work_function_eV": {"clean": 4.84, "with_it": 4.74}, "d_band_centre_of_the_bonded_atoms_when_clean_eV": -0.21, "largest_move_of_a_slab_atom_Å": 0.15, "wavenumbers_cm-1": "100 108 144 192 203 225 257 467 502", "poses_and_their_eV_above_it_on_the_structures_mesh": [["Mo to 4 Mo; F to 1 Mo (×2)", 0.0], ["Mo to 4 Mo; F to 1 Mo (×2)", 0.44], ["Mo to 3 Mo; F to 1 Mo", 0.53]], "structure_Å": "Mo1 0.00 0.00 1.90; F2 -1.60 1.13 2.32; F3 1.60 -1.13 2.31; Mo(s) -0.92 -1.31 0.02; Mo(s) -1.89 1.33 0.13; Mo(s) 1.89 -1.33 0.13; Mo(s) 0.92 1.30 0.02"}, "run_times": ["a search for a fragment's poses with the learned potential PET-MAD (67 atoms): 107 s on 16 vCPUs (AMD EPYC).", "relaxations with a learned potential, and not DFT (67 atoms): 6 s on one shared H100.", "rev-vdW-DF2 relaxation of a slab, 4 runs (64 to 67 atoms): 29 to 104 s each on 16 vCPUs (AMD EPYC).", "rev-vdW-DF2 single point on a slab, with a search for lower electronic states, 3 runs (64 to 67 atoms): 19 to 242 s each on 16 vCPUs (AMD EPYC).", "r²SCAN+rVV10 single point on a slab, with a search for lower electronic states, 2 runs (64 to 67 atoms): 123 to 143 s each on 16 vCPUs (AMD EPYC).", "optB88-vdW single point on a slab, with a search for lower electronic states, 2 runs (64 to 67 atoms): 32 to 37 s each on 16 vCPUs (AMD EPYC).", "RPBE single point on a slab, with a search for lower electronic states, 2 runs (64 to 67 atoms): 24 to 32 s each on 16 vCPUs (AMD EPYC).", "rev-vdW-DF2 force constants of an adsorbate by finite differences in the DFT code (67 atoms): 157 s on 16 vCPUs (AMD EPYC)."]}